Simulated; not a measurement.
{"formula": "ScPd7Sb2", "space_group": "I4/mmm", "property": "electric field gradients and quadrupole couplings", "method": {"name": "r²SCAN", "program": "our DFT code", "known_error": "In our tests on 74 crystals, 83 quadrupole couplings of various elements lay typically 10% from the measured ones, and within 25% four times in five, though small ones can be far off."}, "notes": ["The gradients are for atoms at rest. Vzz is the tensor's principal value of largest size. A coupling is the size of eQVzz/h, for the isotope's tabulated quadrupole moment Q (Stone, IAEA, INDC(NDS)-0833, 2021). A site's number counts its element's sites in the structure's order.", "Spin–orbit coupling is left out, which can move the gradients at and beside Sb. In our tests it moved some heavy elements' by next to nothing, and Bi's in Bi₂Se₃ by over half."], "caution": "Some of these results are doubtful; see the notes after them.", "values": {"sites": {"Sc": {"Vzz_1e21_V_per_m2": -0.19, "asymmetry": 0.0, "isotope": "45Sc", "quadrupole_coupling_size_MHz": 1.03, "highest_NQR_line_MHz": 0.221}, "Pd1": {"Vzz_1e21_V_per_m2": -7.24, "asymmetry": 0.0, "isotope": "105Pd", "quadrupole_coupling_size_MHz": 116, "highest_NQR_line_MHz": 34.7}, "Pd2": {"Vzz_1e21_V_per_m2": 4.1, "asymmetry": 0.0, "isotope": "105Pd", "quadrupole_coupling_size_MHz": 65.5, "highest_NQR_line_MHz": 19.6}, "Pd3": {"Vzz_1e21_V_per_m2": 4.8, "asymmetry": 0.55, "isotope": "105Pd", "quadrupole_coupling_size_MHz": 76.5, "highest_NQR_line_MHz": 21.8}, "Sb": {"Vzz_1e21_V_per_m2": -7.41, "asymmetry": 0.0, "Vzz_axis": "along c", "isotope": "121Sb", "quadrupole_coupling_size_MHz": 97.2, "highest_NQR_line_MHz": 29.2}}}, "structure": {"cell": {"a": 4.007, "c": 22.174}, "sites": [["Sc", "2a", 0, 0, 0], ["Pd", "2b", 0, 0, 0.5], ["Pd", "4d", 0, 0.5, 0.25], ["Pd", "8g", 0, 0.5, 0.0891], ["Sb", "4e", 0, 0, 0.3319]], "relaxed_in": "r²SCAN", "starting_structure": "a calculated one from the Alexandria database"}, "ground_state": {"method": "r²SCAN", "program": "our DFT code", "energy_above_hull_meV_per_atom": 33, "magnetic_order": "none"}, "notes_on_the_results": {"notes": ["By Löwdin's projections, Sb's p orbital along the axis of Vzz holds 1.17 electrons, and the two across it 1.09 each on average. These counts move charge from anions to cations, so they compare only between sites with like neighbours, and to about 0.03 electron. In our tests an imbalance of under 0.2 electron followed the gradient poorly.", "The gradient at Pd1, Pd2 and Pd3 is what is left of large parts that cancel. In our repeats of gradients over 0.3 × 10²¹ V/m² that passed our other checks, our DFT code's and VASP's sizes differed by over a quarter at 3 of 36 sites of Pd and 12 of 55 of Pt.", "At Sc, Pd1, Pd2 and Pd3, a coarser mesh of k-points may change the gradient by up to a quarter, or by 0.04 × 10²¹ V/m² where it is small."]}, "run_times": {"this_property": ["Our DFT code, r²SCAN single point with electric field gradients (10 atoms, 2,304 k-points): 20 s on 16 vCPUs (AMD EPYC).", "Our DFT code, r²SCAN single point with electric field gradients (10 atoms, 1,024 k-points): 33 s on 4 vCPUs (Intel Xeon).", "Our DFT code, r²SCAN single point (10 atoms, 576 k-points): 30 s on 4 vCPUs (AMD EPYC).", "Together these used 9.5 vCPU-minutes."]}}